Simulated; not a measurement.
{"formula": "SrSn4", "space_group": "Cmcm", "property": "electric field gradients and quadrupole couplings", "method": {"name": "r²SCAN", "program": "dft", "known_error": "In our tests on 74 crystals, 83 quadrupole couplings of various elements lay typically 10% from the measured ones, and within 25% four times in five, though small ones can be far off."}, "notes": ["The gradients are for atoms at rest. Vzz is the tensor's principal value of largest size. A coupling is the size of eQVzz/h, for the isotope's tabulated quadrupole moment Q (Stone, IAEA, INDC(NDS)-0833, 2021). A site's number counts its element's sites in the structure's order.", "Spin–orbit coupling is left out, which can move the gradients at and beside Sn. In our tests it moved some heavy elements' by next to nothing, and Bi's in Bi₂Se₃ by over half.", "The remaining notes are on the crystal's structure and ground state.", "r²SCAN puts grey tin, the reference for Sn, about 0.1 eV per atom too far below white tin, the metal (against the real difference in Mehl et al., arXiv:2010.07168). So a metal's formation energy can be about 0.1 eV too high for each Sn atom, as our fit to measured intermetallics also finds, with a wide scatter. That changes its energy above the hull only where elemental Sn is a competing phase."], "caution": "Some of these results are doubtful; see the notes after them.", "structure": {"cell": {"a": 4.616, "b": 17.553, "c": 7.158}, "sites": [["Sr", "4c", 0, 0.3877, 0.25], ["Sn", "4a", 0, 0, 0], ["Sn", "4c", 0, 0.5893, 0.25], ["Sn", "8f", 0, 0.1957, 0.0472]], "relaxed_in": "r²SCAN", "starting_structure": "a measured one from the Crystallography Open Database"}, "values": {"sites": {"Sr": {"Vzz_1e21_V_per_m2": 0.59, "asymmetry": 0.89, "Vzz_axis": "along b (towards a neighbouring Sn)", "isotope": "87Sr", "quadrupole_coupling_size_MHz": 4.38, "highest_NQR_line_MHz": 0.682}, "Sn1": {"Vzz_1e21_V_per_m2": 13.5, "asymmetry": 0.12}, "Sn2": {"Vzz_1e21_V_per_m2": -7.45, "asymmetry": 0.96}, "Sn3": {"Vzz_1e21_V_per_m2": -10.5, "asymmetry": 0.68}}}, "ground_state": {"method": "r²SCAN", "program": "dft", "energy_above_hull_meV_per_atom": 69, "magnetic_order": "none"}, "notes_on_the_results": {"notes": ["At Sr, a coarser mesh of k-points changes the gradient by 6%.", "At Sn1, Sn2 and Sn3, a coarser mesh of k-points may change the gradient by up to a quarter, or by 0.04 × 10²¹ V/m² where it is small.", "Where the asymmetry is near 1, Vzz's sign and axis say little."]}, "run_times": {"this_property": ["r²SCAN single point with electric field gradients, 2 runs (10 atoms): 17 s (756 k-points) and 19 s (1,512 k-points) on 16 vCPUs (AMD EPYC)."]}}